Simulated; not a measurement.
{"material": "amorphous Mo₆₁Ti₂₆Al₁₃", "nominal_atomic_percent": {"Al": 13.0, "Mo": 61.0, "Ti": 26.0}, "how_its_cells_were_made": "The learned potential PET-MAD-S 1.6 cooled 6 melts of about 100 atoms (starting temperature 2200 to 2500 K) at 25 to 230 K/ps, with its pressure corrected to DFT's, to 45% of their starting temperature, and then to 300 K in a few ps. VASP, in r²SCAN at one k-point, without spin, then relaxed each glass's atoms and volume at 0 K. So fast a quench leaves more disorder than a real glass has, and the composition may really crystallise or unmix.", "cell": "Number 2 of 6. One cell's values scatter about the glass's.", "atoms_in_the_cell": {"Al": 14, "Mo": 61, "Ti": 26}, "structure": {"method": "A learned potential's quench, relaxed in r²SCAN by VASP.", "cubic_cell_side_angstrom": 11.748, "positions_angstrom": {"Al": [[9.75, 3.2, 4.5], [4.2, 4.93, 10.76], [3.21, 8.24, 8.0], [1.86, 11.5, 5.73], [9.22, 5.51, 5.62], [6.07, 1.02, 9.98], [4.46, 10.4, 8.93], [5.37, 6.68, 2.84], [10.91, 9.18, 7.28], [6.79, 9.64, 5.98], [10.57, 3.92, 0.68], [0.3, 7.8, 11.6], [4.02, 8.92, 1.4], [2.85, 3.83, 7.14]], "Mo": [[9.87, 10.19, 9.43], [10.49, 3.03, 9.86], [11.17, 0.02, 7.06], [0.04, 0.89, 9.56], [1.81, 4.15, 0.4], [4.13, 10.2, 6.34], [7.85, 2.53, 6.17], [1.51, 0.46, 3.05], [6.24, 6.32, 0.27], [0.41, 3.36, 2.89], [1.33, 9.22, 1.78], [5.87, 8.02, 7.92], [8.48, 7.68, 7.46], [4.43, 5.75, 7.97], [10.18, 0.43, 11.59], [4.42, 7.76, 5.56], [3.9, 2.18, 11.44], [2.71, 0.45, 9.99], [11.72, 1.44, 4.78], [0.85, 1.72, 0.39], [0.4, 4.59, 8.2], [4.69, 4.35, 1.6], [0.13, 6.25, 4.38], [6.59, 5.72, 9.41], [4.22, 0.6, 4.77], [4.71, 11.51, 2.3], [7.76, 11.07, 11.12], [2.58, 4.81, 3.3], [5.98, 1.52, 1.04], [8.61, 9.75, 3.63], [10.09, 1.85, 2.22], [9.8, 8.13, 5.13], [9.91, 5.3, 3.03], [8.44, 2.16, 11.51], [2.49, 2.46, 4.94], [8.81, 0.85, 8.93], [2.26, 6.2, 6.29], [10.21, 2.37, 7.14], [5.28, 2.94, 6.27], [0.78, 8.0, 8.92], [7.12, 10.21, 8.78], [8.08, 7.3, 2.67], [10.1, 7.6, 9.62], [6.76, 8.86, 1.1], [2.54, 11.29, 0.88], [6.99, 7.2, 5.03], [11.35, 10.31, 4.7], [4.52, 5.17, 5.03], [4.72, 7.76, 10.42], [7.08, 4.76, 4.18], [9.52, 6.76, 0.56], [3.63, 0.96, 7.51], [7.49, 3.04, 8.69], [2.59, 9.15, 10.68], [11.26, 6.63, 6.92], [7.7, 2.37, 2.97], [4.88, 3.13, 8.86], [11.64, 5.44, 10.51], [6.79, 5.24, 6.86], [11.1, 11.12, 2.21], [8.67, 5.0, 10.71]], "Ti": [[2.98, 10.0, 3.79], [1.69, 10.56, 8.3], [7.84, 4.59, 1.56], [10.93, 8.15, 2.77], [1.2, 1.82, 7.44], [3.09, 2.3, 2.18], [2.3, 6.15, 9.59], [5.29, 2.68, 3.65], [9.59, 9.37, 0.58], [5.17, 10.69, 11.51], [6.75, 0.29, 4.41], [6.26, 0.56, 7.28], [8.9, 10.93, 6.71], [6.36, 3.57, 11.19], [0.39, 10.48, 11.09], [2.07, 3.25, 9.72], [2.97, 6.56, 0.71], [2.63, 7.33, 3.47], [7.71, 8.2, 10.4], [9.35, 5.01, 8.21], [0.46, 5.89, 1.75], [1.44, 8.64, 5.87], [9.39, 0.49, 4.42], [7.98, 11.51, 1.85], [0.38, 4.06, 5.62], [5.79, 9.38, 3.5]]}}, "density": {"method": "The volume that VASP's r²SCAN gave after the learned potential's quench.", "known_error": "Against 31 measured amorphous metals it was 3% high on average, and its root-mean-square error in a change was 9%.", "g_per_cm3": 7.65}, "resistivity": {"method": "Calculated by the Kubo–Greenwood formula, in r²SCAN without spin, by our plane-wave PAW DFT code, at 500 eV on a shifted 3×3×3 mesh. The formula's delta function is broadened to a half-width of 0.1 eV at 1/e of its height. The conductivity is averaged over the axes. The structure is VASP's relaxed one, with no thermal motion, so the temperature enters only by the Fermi function. Spin–orbit coupling, localisation beyond the cell, and a real sample's impurities, voids and surfaces are left out.", "known_error": "It narrowly missed our bar on 93 measured amorphous metals with under 40% of Mn, Fe and Co. It was about 10% low on average, and the root-mean-square error of the logarithm was 26% (32% among films), against 53% for one constant. By a split made afterwards, the 71 that are based on transition metals give 21% against 28%, with 83% of clearly different pairs in the right order, where our bar is 85%. All ten that measure over 300 µΩ cm came out at 0.4 to 0.7 of that. Only one of the 93 held nitrogen, and none was a boride or phosphide of an early transition metal.", "at_300_k_microohm_cm": 137.0, "at_other_broadenings_microohm_cm": {"0.05 eV": 140.0, "0.2 eV": 135.0, "0.4 eV": 132.0}, "notes_on_the_results": {"cautions": ["Among the checked alloys that were calculated at 100 to 200 µΩ cm, one constant did as well as this method (22%), so a small difference from another such alloy may not be real."]}}, "density_of_states": {"method": "Our sums over the same levels, in r²SCAN without spin, by our plane-wave PAW DFT code, each broadened by exp(−x²/s²) with s = 0.15 eV, and counting both spins.", "known_error": "It wasn't checked against measurements. A measured Sommerfeld coefficient is larger than the bare one, by the electrons' coupling to vibrations and spins.", "at_the_fermi_level_per_ev_and_atom": 0.83}, "run_times": ["r²SCAN ground state and Kubo–Greenwood sums in our DFT code (101 atoms): 255 s on 16 vCPUs (AMD EPYC)."]}